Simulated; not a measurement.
{"formula": "Sm2OSeF2", "space_group": "P6_3/m", "property": "infrared spectrum", "method": {"name": "r²SCAN, from the harmonic vibrations at Γ and the Born charges", "program": "our DFT code", "known_error": "In our tests of r²SCAN on 200 measured infrared and Raman lines of 41 crystals, half of the frequencies were within 1.6% and nine in ten within 7%, soft ones worst, but no intensity was compared with a measurement; none of those tests used our PAW files with 4f in the core."}, "notes": ["By symmetry, the optical modes are 12Ag + 6E1g + 12E2g, seen in Raman spectra alone; 5Au + 11E1u, seen in infrared spectra alone; and 6Bg + 12Bu + 6E2u, seen in neither.", "Only a few kinds of bond are examined in naming a mode's motion, so it may also stretch others.", "The lines are at their harmonic, transverse frequencies. Stability away from Γ wasn't calculated. Intensities are areas, averaged over directions and for a mole of the formula as it's written. A relative one has the largest as 100, and is null where symmetry forbids the line. Brackets give the direction of the field that is absorbed. Only the main shares of the kinetic energy are given.", "The remaining notes are on the crystal's structure and ground state.", "Sm is calculated as trivalent, with its 4f electrons held in the core, so their moment and levels are left out. Its PAW file is pslibrary's, regenerated with an added f projector that was set by agreement with VASP.", "Sm's empty 4f level may really lie below the conduction band, and narrow the gap.", "The gap in r²SCAN is usually too narrow, unless a real 4f level lies inside it."], "caution": "Some of these results are doubtful; see the notes after them.", "structure": {"cell": {"a": 13.617, "c": 3.822}, "sites": [["Sm", "6h", 0.0553, 0.2888, 0.25], ["Sm", "6h", 0.1183, 0.6035, 0.25], ["O", "6h", 0.4269, 0.0147, 0.25], ["Se", "6h", 0.4865, 0.2812, 0.25], ["F", "6h", 0.0669, 0.7522, 0.25], ["F", "6h", 0.2088, 0.1072, 0.25]], "relaxed_in": "r²SCAN", "starting_structure": "a calculated one from the Materials Project"}, "values": {"infrared_active_lines": 16, "strongest_line_cm-1": 436, "its_intensity_km_per_mol": 696, "total_intensity_km_per_mol": 3010, "highest_polar_longitudinal_frequency_cm-1": 521, "lines": [{"frequency_cm-1": 57, "symmetry": "Bu", "relative_intensity": null, "raman_active": false, "kinetic_energy": "Sm 82%"}, {"frequency_cm-1": 63, "symmetry": "E2u", "relative_intensity": null, "raman_active": false, "kinetic_energy": "Sm 78%, Se 15%"}, {"frequency_cm-1": 72, "symmetry": "E1g", "relative_intensity": null, "raman_active": true, "kinetic_energy": "Sm 75%"}, {"frequency_cm-1": 72, "symmetry": "E2g", "relative_intensity": null, "raman_active": true, "kinetic_energy": "Sm 66%, Se 24%"}, {"frequency_cm-1": 74, "symmetry": "E1u (⊥ c)", "relative_intensity": 0, "raman_active": false, "kinetic_energy": "Sm 80%"}, {"frequency_cm-1": 75, "symmetry": "Ag", "relative_intensity": null, "raman_active": true, "kinetic_energy": "Sm 86%"}, {"frequency_cm-1": 89, "symmetry": "Au (∥ c)", "relative_intensity": 0, "raman_active": false, "kinetic_energy": "Sm 85%"}, {"frequency_cm-1": 91, "symmetry": "Bu", "relative_intensity": null, "raman_active": false, "kinetic_energy": "Sm 93%"}, {"frequency_cm-1": 99, "symmetry": "Bg", "relative_intensity": null, "raman_active": false, "kinetic_energy": "Sm 57%, Se 42%"}, {"frequency_cm-1": 106, "symmetry": "E2u", "relative_intensity": null, "raman_active": false, "kinetic_energy": "Sm 92%"}, {"frequency_cm-1": 107, "symmetry": "Bg", "relative_intensity": null, "raman_active": false, "kinetic_energy": "Sm 93%"}, {"frequency_cm-1": 107, "symmetry": "Ag", "relative_intensity": null, "raman_active": true, "kinetic_energy": "Sm 64%, Se 19%, F 16%"}, {"frequency_cm-1": 108, "symmetry": "E2g", "relative_intensity": null, "raman_active": true, "kinetic_energy": "Sm 72%, Se 23%"}, {"frequency_cm-1": 110, "symmetry": "E1g", "relative_intensity": null, "raman_active": true, "kinetic_energy": "Sm 67%, Se 31%"}, {"frequency_cm-1": 119, "symmetry": "Ag", "relative_intensity": null, "raman_active": true, "kinetic_energy": "Sm 74%, Se 24%"}, {"frequency_cm-1": 119, "symmetry": "E1u (⊥ c)", "relative_intensity": 5, "raman_active": false, "kinetic_energy": "Sm 62%, Se 33%"}, {"frequency_cm-1": 122, "symmetry": "E2u", "relative_intensity": null, "raman_active": false, "kinetic_energy": "Se 79%, Sm 20%"}, {"frequency_cm-1": 126, "symmetry": "Bu", "relative_intensity": null, "raman_active": false, "kinetic_energy": "Sm 59%, Se 37%"}, {"frequency_cm-1": 128, "symmetry": "E1g", "relative_intensity": null, "raman_active": true, "kinetic_energy": "Se 56%, Sm 44%"}, {"frequency_cm-1": 130, "symmetry": "E2g", "relative_intensity": null, "raman_active": true, "kinetic_energy": "Se 53%, Sm 46%"}, {"frequency_cm-1": 132, "symmetry": "Au (∥ c)", "relative_intensity": 27, "raman_active": false, "kinetic_energy": "Se 74%, Sm 25%"}, {"frequency_cm-1": 136, "symmetry": "E1u (⊥ c)", "relative_intensity": 17, "raman_active": false, "kinetic_energy": "Se 53%, Sm 40%"}, {"frequency_cm-1": 136, "symmetry": "Bg", "relative_intensity": null, "raman_active": false, "kinetic_energy": "Se 53%, Sm 46%"}, {"frequency_cm-1": 146, "symmetry": "E2g", "relative_intensity": null, "raman_active": true, "kinetic_energy": "Se 49%, Sm 46%"}, {"frequency_cm-1": 155, "symmetry": "Bu", "relative_intensity": null, "raman_active": false, "kinetic_energy": "Se 80%"}, {"frequency_cm-1": 155, "symmetry": "Ag", "relative_intensity": null, "raman_active": true, "kinetic_energy": "Se 77%, Sm 18%"}, {"frequency_cm-1": 157, "symmetry": "E1u (⊥ c)", "relative_intensity": 23, "raman_active": false, "kinetic_energy": "Se 72%, Sm 22%"}, {"frequency_cm-1": 164, "symmetry": "Ag", "relative_intensity": null, "raman_active": true, "kinetic_energy": "Se 69%, Sm 26%"}, {"frequency_cm-1": 166, "symmetry": "E1u (⊥ c)", "relative_intensity": 3, "raman_active": false, "kinetic_energy": "Sm 83%"}, {"frequency_cm-1": 166, "symmetry": "Bu", "relative_intensity": null, "raman_active": false, "kinetic_energy": "Se 64%, Sm 33%"}, {"frequency_cm-1": 179, "symmetry": "E2g", "relative_intensity": null, "raman_active": true, "kinetic_energy": "Sm 62%, Se 23%"}, {"frequency_cm-1": 182, "symmetry": "Ag", "relative_intensity": null, "raman_active": true, "kinetic_energy": "Sm 97%"}, {"frequency_cm-1": 186, "symmetry": "Bu", "relative_intensity": null, "raman_active": false, "kinetic_energy": "Sm 85%"}, {"frequency_cm-1": 193, "symmetry": "E2g", "relative_intensity": null, "raman_active": true, "kinetic_energy": "Sm 71%, F 15%"}, {"frequency_cm-1": 200, "symmetry": "Bu", "relative_intensity": null, "raman_active": false, "kinetic_energy": "F 89%"}, {"frequency_cm-1": 217, "symmetry": "E2g", "relative_intensity": null, "raman_active": true, "kinetic_energy": "F 82%"}, {"frequency_cm-1": 234, "symmetry": "Au (∥ c)", "relative_intensity": 43, "raman_active": false, "kinetic_energy": "F 84%, Sm 16%", "motion": "stretches Sm–F"}, {"frequency_cm-1": 236, "symmetry": "E1g", "relative_intensity": null, "raman_active": true, "kinetic_energy": "F 88%", "motion": "stretches Sm–F"}, {"frequency_cm-1": 239, "symmetry": "E2u", "relative_intensity": null, "raman_active": false, "kinetic_energy": "F 93%", "motion": "stretches Sm–F"}, {"frequency_cm-1": 242, "symmetry": "Bg", "relative_intensity": null, "raman_active": false, "kinetic_energy": "F 98%", "motion": "stretches Sm–F"}, {"frequency_cm-1": 243, "symmetry": "Bu", "relative_intensity": null, "raman_active": false, "kinetic_energy": "F 81%", "motion": "stretches Sm–F"}, {"frequency_cm-1": 244, "symmetry": "Ag", "relative_intensity": null, "raman_active": true, "kinetic_energy": "F 88%", "motion": "stretches Sm–F"}, {"frequency_cm-1": 247, "symmetry": "E1u (⊥ c)", "relative_intensity": 91, "raman_active": false, "kinetic_energy": "F 79%", "motion": "stretches Sm–F"}, {"frequency_cm-1": 257, "symmetry": "E1u (⊥ c)", "relative_intensity": 4, "raman_active": false, "kinetic_energy": "F 83%", "motion": "stretches Sm–F"}, {"frequency_cm-1": 267, "symmetry": "E2g", "relative_intensity": null, "raman_active": true, "kinetic_energy": "F 80%", "motion": "stretches Sm–F"}, {"frequency_cm-1": 296, "symmetry": "Ag", "relative_intensity": null, "raman_active": true, "kinetic_energy": "F 88%"}, {"frequency_cm-1": 298, "symmetry": "Bu", "relative_intensity": null, "raman_active": false, "kinetic_energy": "F 79%", "motion": "stretches Sm–F"}, {"frequency_cm-1": 308, "symmetry": "E1u (⊥ c)", "relative_intensity": 19, "raman_active": false, "kinetic_energy": "F 92%", "motion": "stretches Sm–F"}, {"frequency_cm-1": 319, "symmetry": "Ag", "relative_intensity": null, "raman_active": true, "kinetic_energy": "F 98%", "motion": "stretches Sm–F"}, {"frequency_cm-1": 326, "symmetry": "Au (∥ c)", "relative_intensity": 36, "raman_active": false, "kinetic_energy": "F 77%, O 20%", "motion": "stretches Sm–F"}, {"frequency_cm-1": 327, "symmetry": "E2g", "relative_intensity": null, "raman_active": true, "kinetic_energy": "F 86%", "motion": "stretches Sm–F"}, {"frequency_cm-1": 331, "symmetry": "E2u", "relative_intensity": null, "raman_active": false, "kinetic_energy": "F 81%, O 16%", "motion": "stretches Sm–F"}, {"frequency_cm-1": 335, "symmetry": "E1g", "relative_intensity": null, "raman_active": true, "kinetic_energy": "F 91%", "motion": "stretches Sm–F"}, {"frequency_cm-1": 338, "symmetry": "Bg", "relative_intensity": null, "raman_active": false, "kinetic_energy": "F 93%", "motion": "stretches Sm–F"}, {"frequency_cm-1": 340, "symmetry": "Ag", "relative_intensity": null, "raman_active": true, "kinetic_energy": "F 81%", "motion": "stretches Sm–F"}, {"frequency_cm-1": 354, "symmetry": "E1u (⊥ c)", "relative_intensity": 4, "raman_active": false, "kinetic_energy": "F 91%", "motion": "stretches Sm–F"}, {"frequency_cm-1": 371, "symmetry": "E2g", "relative_intensity": null, "raman_active": true, "kinetic_energy": "F 76%, O 23%", "motion": "stretches Sm–F"}, {"frequency_cm-1": 380, "symmetry": "Bu", "relative_intensity": null, "raman_active": false, "kinetic_energy": "F 90%", "motion": "stretches Sm–F"}, {"frequency_cm-1": 395, "symmetry": "E2u", "relative_intensity": null, "raman_active": false, "kinetic_energy": "O 78%, F 19%", "motion": "stretches Sm–O"}, {"frequency_cm-1": 397, "symmetry": "Au (∥ c)", "relative_intensity": 40, "raman_active": false, "kinetic_energy": "O 75%, F 23%", "motion": "stretches Sm–O"}, {"frequency_cm-1": 402, "symmetry": "Ag", "relative_intensity": null, "raman_active": true, "kinetic_energy": "O 87%", "motion": "stretches Sm–O"}, {"frequency_cm-1": 410, "symmetry": "E2g", "relative_intensity": null, "raman_active": true, "kinetic_energy": "O 75%, F 22%", "motion": "stretches Sm–O"}, {"frequency_cm-1": 430, "symmetry": "E1g", "relative_intensity": null, "raman_active": true, "kinetic_energy": "O 91%", "motion": "stretches Sm–O"}, {"frequency_cm-1": 431, "symmetry": "Bg", "relative_intensity": null, "raman_active": false, "kinetic_energy": "O 92%", "motion": "stretches Sm–O"}, {"frequency_cm-1": 436, "symmetry": "E1u (⊥ c)", "relative_intensity": 100, "raman_active": false, "kinetic_energy": "O 85%", "motion": "stretches Sm–O"}, {"frequency_cm-1": 437, "symmetry": "Bu", "relative_intensity": null, "raman_active": false, "kinetic_energy": "O 76%, F 21%", "motion": "stretches Sm–O"}, {"frequency_cm-1": 477, "symmetry": "E1u (⊥ c)", "relative_intensity": 20, "raman_active": false, "kinetic_energy": "O 85%", "motion": "stretches Sm–O"}, {"frequency_cm-1": 484, "symmetry": "E2g", "relative_intensity": null, "raman_active": true, "kinetic_energy": "O 93%", "motion": "stretches Sm–O"}, {"frequency_cm-1": 491, "symmetry": "Ag", "relative_intensity": null, "raman_active": true, "kinetic_energy": "O 95%", "motion": "stretches Sm–O"}, {"frequency_cm-1": 532, "symmetry": "Bu", "relative_intensity": null, "raman_active": false, "kinetic_energy": "O 84%", "motion": "stretches Sm–O"}]}, "ground_state": {"method": "r²SCAN", "program": "our DFT code", "energy_above_hull_meV_per_atom": 0, "magnetic_order_without_4f_moments": "none"}, "notes_on_the_results": {"notes": ["The second strongest line, at 247 cm⁻¹, is 91% as strong as the strongest, so a small error could make them change places.", "The Born charges, as means over directions and each element's atoms, are 3.94 for Sm, −2.73 for O, −2.08 for Se and −1.53 for F. A line's dipole needn't follow from the mean Born charges, since their principal values run from 2.88 to 4.78 for Sm, from −3.43 to −1.96 for O, from −2.74 to −1.42 for Se and from −2.14 to −0.99 for F."]}, "run_times": {"this_property": ["Our DFT code, r²SCAN DFPT Γ-point phonons, permittivity and Born charges with their ground state (36 atoms, 24 k-points, 160-point k-mesh for the field's response in a reduced basis): 32 min on 16 vCPUs (AMD EPYC)."]}}